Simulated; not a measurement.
{"formula": "Ti3InGa2", "space_group": "P4/mmm", "property": "relaxed structure and formation energy", "method": {"name": "r²SCAN", "program": "dft", "known_error": "On alloys and other crystals with few anions or none in our tests, it missed measured formation enthalpies by 0.05 eV per atom and volumes by 1.5% on average. Its competing phases and elements may have used any of our builds. Put on one zero, their energies agreed within 0.13 meV per atom in nine of ten, but about one magnetic run in fifty ended in another state."}, "notes": ["A learned potential took the relaxation's first steps, and DFT finished it. No distortion of lower symmetry was looked for, except any that an order of spins or orbitals brings, so the crystal may be unstable against one.", "The hull is built from a list of measured and predicted phases of these elements, in the same method. Most of those were relaxed by a learned potential and then loosely by DFT, which in a few left the potential's cell as it was.", "In our tests the cohesive energies of 22 transition metals missed by 0.4 eV per atom on average, and a compound carries its elements' errors in proportion.", "The states at the Fermi level are averaged over about 0.1 eV.", "A label such as Ti1 counts that element's sites, in the structure's order.", "The formation energy is relative to ω-Ti (lower in r²SCAN than its usual form), tetragonal In and α-Ga.", "Our list of phases has no other structure of this formula, so none was compared."], "structure": {"cell": {"a": 2.878, "c": 12.035}, "sites": [["Ti", "1a", 0, 0, 0], ["Ti", "2g", 0, 0, 0.3129], ["In", "1d", 0.5, 0.5, 0.5], ["Ga", "2h", 0.5, 0.5, 0.1582]], "relaxed_in": "r²SCAN", "before_relaxation": {"source": "a calculated one from the Alexandria database", "space_group": "P4/mmm", "cell": {"a": 2.891, "c": 12.113}, "sites": [["Ti", "1a", 0, 0, 0], ["Ti", "2g", 0, 0, 0.3132], ["In", "1d", 0.5, 0.5, 0.5], ["Ga", "2h", 0.5, 0.5, 0.1581]]}}, "values": {"formation_energy_eV_per_atom": -0.432, "energy_above_hull_meV_per_atom": 23, "cohesive_energy_eV_per_atom": 4.12, "band_gap_eV": 0.0, "states_at_fermi_level_per_eV_per_atom": 0.6, "unenhanced_sommerfeld_coefficient_mJ_per_K2_per_mol_of_atoms": 1.41, "density_g_per_cm3": 6.63, "volume_Å3_per_atom": 16.61, "magnetic_order": "none", "list_of_orders": [{"order": "spins opposed in all of the Ti2–Ti2 pairs at 4.50 Å and all at 7.53 Å (0.2 μB on Ti)", "energy_meV_per_magnetic_atom": -2.6}, {"order": "spins opposed in all of the Ti2–Ti2 pairs at 4.50 Å and none at 7.53 Å (0.2 μB on Ti)", "energy_meV_per_magnetic_atom": -2.3}, {"order": "weak moments (0.1 μB on Ti)", "energy_meV_per_magnetic_atom": -1.9}, {"order": "no moments", "energy_meV_per_magnetic_atom": 0}], "dimensions_of_bonding": 3, "is_polar": false, "nearest_neighbours_Å": {"Ti–Ga": 2.76, "In–In": 2.88}, "neighbours": {"Ti1": "8 Ga at 2.79 Å and 4 Ti at 2.88 Å [cuboctahedron]", "Ti2": "4 Ga at 2.76 Å, 4 Ti at 2.88 Å and 4 In at 3.03 Å [cuboctahedron]", "In": "4 In at 2.88 Å and 8 Ti at 3.03 Å [cuboctahedron]", "Ga": "8 Ti (4 at 2.76 and 4 at 2.79 Å) and 4 Ga at 2.88 Å [cuboctahedron]"}, "lowest_mixture_of_other_formulas": [{"formula": "Ti5Ga3", "space_group": "I4/mcm", "share_of_atoms": 0.4, "formation_energy_eV_per_atom": -0.507, "structure_is_from": "the Materials Project"}, {"formula": "TiGa", "space_group": "P4/mmm", "share_of_atoms": 0.367, "formation_energy_eV_per_atom": -0.527, "structure_is_from": "the Materials Project"}, {"formula": "Ti2In5", "space_group": "P4/mbm", "share_of_atoms": 0.233, "formation_energy_eV_per_atom": -0.251, "structure_is_from": "the Materials Project"}], "energy_above_that_mixture_meV_per_atom": 23}, "notes_on_the_results": {"notes": ["This is the lowest state found from 11 collinear starts. The list's distances and energies, per Ti, are from rougher runs with fewer k-points, on the structure relaxed from parallel spins. With the two compared states relaxed and with the full k-points, the lowest of them loses its moments."]}, "run_times": {"relaxation_and_ground_state": ["The learned potential PET-MAD, first guess at the structure, which DFT may not use (6 atoms): 15 s on 4 vCPUs (AMD EPYC).", "r²SCAN single point, 19 runs: from 6 s (6 atoms, 288 k-points, light settings) to 34 s (6 atoms, 900 k-points, spin-polarised) on 4 vCPUs (AMD EPYC), summing to 5.5 min.", "r²SCAN single point, 2 runs (12 atoms, 450 k-points, spin-polarised): 11 s each on 16 vCPUs (AMD EPYC).", "r²SCAN relaxation (6 atoms, 507 k-points, 5 steps): 12 s on 4 vCPUs (AMD EPYC).", "r²SCAN single point with band energies (6 atoms, 484 k-points, bands at 207 k-points): 13 s on 4 vCPUs (AMD EPYC).", "Together these used 31 vCPU-minutes."]}}